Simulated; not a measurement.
{"formula": "KReCl6", "space_group": "F-43m", "property": "electric field gradients and quadrupole couplings", "method": {"name": "r²SCAN+rVV10", "program": "dft", "known_error": "In our tests on 74 crystals, none a known magnet or with a U, 83 quadrupole couplings lay typically 10% from the measured ones, but small ones can be far off, and in four salts with nearly degenerate d orbitals Fe's Mössbauer splittings were mostly 1.6 to 3 times too large."}, "notes": ["The gradients are for atoms at rest. Vzz is the tensor's principal value of largest size. A coupling is the size of eQVzz/h, for the isotope's tabulated quadrupole moment Q (Stone, IAEA, INDC(NDS)-0833, 2021).", "Spin–orbit coupling is left out, which can move the gradients at and beside Re. In our tests it moved some heavy elements' by next to nothing, and Bi's in Bi₂Se₃ by over half.", "The gradients are those of the magnetic state, whose order, uneven filling of the orbitals or slight distortion can give a site a gradient or an asymmetry that the structure's symmetry forbids. Where it makes a site's atoms differ, the largest is given. An NQR line leaves out the hyperfine field of that order, which would split it.", "The remaining notes are on the crystal's structure and ground state.", "Without a U, r²SCAN+rVV10 can turn an insulating oxide or halide with moments into a metal.", "The magnetic orders were compared without spin–orbit coupling, which is strong on Re, and can change which is lowest.", "r²SCAN+rVV10 can give a metal moments that are too large, or that the real one lacks, and can choose the wrong order."], "caution": "The crystal's structure or ground state is in some doubt; see the notes after the results.", "values": {"sites": {"K": {"Vzz_1e21_V_per_m2": 0.0}, "Re": {"Vzz_1e21_V_per_m2": 0.0}, "Cl": {"Vzz_1e21_V_per_m2": 13.7, "asymmetry": 0.21, "Vzz_axis": "along ⟨100⟩ (towards a neighbouring Re)", "isotope": "35Cl", "quadrupole_coupling_size_MHz": 27.0, "highest_NQR_line_MHz": 13.6}}}, "structure": {"cell": {"a": 9.593}, "sites": [["K", "4a", 0, 0, 0], ["Re", "4c", 0.25, 0.25, 0.25], ["Cl", "24g", 0.0087, 0.25, 0.25]], "relaxed_in": "r²SCAN+rVV10", "starting_structure": "a calculated one, made by putting other elements into a structure from the Materials Project or the Crystallography Open Database and relaxing it with the learned potential PET-OMat"}, "ground_state": {"method": "r²SCAN+rVV10", "program": "dft", "energy_above_hull_meV_per_atom": 27, "magnetic_order": "ferromagnetic"}, "notes_on_the_results": {"notes": ["By Löwdin's projections, Cl's p orbital along the axis of Vzz holds 1.63 electrons, and the two across it 1.87 each on average. These counts move charge from anions to cations, so they compare only between sites with like neighbours, and to about 0.03 electron. In our tests such counts followed large changes of a gradient, but not always those of about 10%.", "The remaining notes are on the crystal's structure and ground state.", "Another structure of this formula, one from OQMD in space group C2/c, lies 27 meV per atom below the crystal.", "The Re ions lie on a symmetry axis and, by a rough count from the net moment, may have their d level partly filled. Uniform strains that split it led to no clearly lower state, but no run started from a Jahn–Teller distortion that alternates from ion to ion. So r²SCAN+rVV10 could have missed a gap that needs such a distortion, or an order of the orbitals or charges."]}, "run_times": {"this_property": ["r²SCAN+rVV10 single point with electric field gradients, 2 runs (8 atoms, spin-polarised): 24 s (1,024 k-points) and 58 s (12×12×12 k-mesh) on 16 vCPUs (Intel Xeon).", "r²SCAN+rVV10 single point (8 atoms, 8×8×8 k-mesh, spin-polarised): 90 s on 4 vCPUs (Intel Xeon).", "Together these used 28 vCPU-minutes."]}}